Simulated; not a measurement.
{"formula": "BaSi2", "space_group": "Pnma", "property": "point defect", "of": {"defect": "interstitial H"}, "method": {"name": "r²SCAN supercell at one k-point, searched from several starting structures in PBEsol, corrected for its size, and set against HSE06's band edges", "program": "VASP 6.6.1, with our DFT code for the band edges and the permittivity, and pydefect 0.10.1 for the correction", "known_error": "Hydrogen's levels were 0.07 eV from measured ones on average in eight semiconductors; formation energies were 0.5 eV off for Schottky and Frenkel pairs, nearly all in halides, and a like calculation of neutral oxygen vacancies was 0.8 eV off."}, "notes": ["Charges from +1 to −1 were calculated, in a supercell of 48 atoms whose images lie 11.3 Å apart. There, at one mean-value k-point, away from Γ, VASP relaxed twelve defect structures with PBEsol, and then, with r²SCAN, the best at each charge that the defect held. A relaxation stops, often at its first step in the second functional, once it is predicted to gain under 4 meV more in the first or 8 meV in the second, and that gain is counted. One that runs out of steps may have up to 50 meV left. The size correction (after Kumagai and Oba) uses a static permittivity of 16.7 to 17.9 by axis.", "H₂ is taken as no richer than at 1000 K and 1 bar, and all else is at 0 K.", "Only its likeliest places were calculated, so a lower one may have been missed. Only the nearest neighbours are listed, so longer bonds may be left out."], "caution": "Some of these results are doubtful; see the notes after them.", "structure": {"cell": {"a": 9.019, "b": 6.762, "c": 11.604}, "sites": [["Ba", "4c", 0.0142, 0.25, 0.1922], ["Ba", "4c", 0.3418, 0.25, 0.9047], ["Si", "4c", 0.1981, 0.25, 0.4668], ["Si", "4c", 0.4141, 0.25, 0.5897], ["Si", "8d", 0.1948, 0.0733, 0.6446]], "relaxed_in": "r²SCAN", "starting_structure": "a measured one from the Crystallography Open Database"}, "values": {"host_band_gap_eV": 1.28, "stable_charges": [1, -1], "further_charges_may_be_stable": true, "transition_levels": [{"charges": "+1/-1", "above_valence_band_eV": 0.81, "below_conduction_band_eV": 0.47}], "formation_energy_with_fermi_level_at_valence_band_top_eV": {"+1": 0.52, "-1": 2.14}, "formation_energy_with_fermi_level_in_mid_gap_eV": 1.16, "growth_for_these_energies": {"favours_the_defect": "most", "chemical_potentials_from_elements_at_0_K_eV": {"H": -0.71}, "in_equilibrium_with": ["H₂ gas at 1000 K and 1 bar"]}}, "ground_state": {"method": "r²SCAN", "program": "our DFT code", "energy_above_hull_meV_per_atom": 0, "magnetic_order": "none"}, "notes_on_the_results": {"notes": ["Aligned by the mean electrostatic potential, HSE06's valence-band top lies 0.19 eV below r²SCAN's, and its conduction-band bottom 0.08 eV above r²SCAN's, whose gap is 1.01 eV with the supercell's settings. Unless it is said below, a deep level stays put while those edges move, so its depth changes by that edge's shift.", "The level (+1/−1) is where those two charges cross, but the charge 0 may be stable between them, since the search for a trapped electron found only one that is spread over many atoms, whose depth this method can't give. The charge of −1 may not be stable at all, since the state at a charge of 0 may lie lower.", "At a charge of +1, it has 2 Si at 1.67 to 1.72 Å. At a charge of −1, it has 1 Si at 1.67 Å.", "These further numbers aren't settled. A state at a charge of 0 isn't counted, since a carrier might trap itself more deeply. If it is counted, then by r²SCAN's own states, at +1, 0 and −1, the metastable (+1/0) lies 0.45 eV below the conduction-band bottom.", "The remaining notes are on the crystal's structure and ground state.", "The crystal's relaxation moved far from the starting structure.", "At its size, the gap in r²SCAN is typically 20 to 40% too narrow, by our tests, and can be under half the real one."]}, "run_times": {"this_property": ["Our DFT code, r²SCAN single point (24 atoms, 18 k-points): 18 s on 4 vCPUs (AMD EPYC).", "Our DFT code, HSE06 single point with band energies (24 atoms, 18 k-points, bands at 2 k-points): 2.4 min on 32 vCPUs (AMD EPYC).", "Our DFT code, r²SCAN single point with band energies (24 atoms, 32 k-points, bands at 4 k-points): 31 s on 4 vCPUs (AMD EPYC).", "Our DFT code, r²SCAN DFPT Γ-point phonons, permittivity and Born charges with their ground state (24 atoms, 36 k-points, further k-points of its own for the field's response): 2.4 min on 16 vCPUs (AMD EPYC).", "pydefect, finite-size charge corrections, 12 runs: 2 to 3 s each on 4 vCPUs (AMD EPYC), summing to 28 s.", "Its runs, timed or not, include those on the perfect crystal, and any on an element, but not those behind its hull of competing phases."]}}